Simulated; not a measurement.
{"formula": "Ba3Si6O12N2", "space_group": "P-3", "property": "dielectric response", "method": {"name": "r²SCAN perturbation theory, at 0 K", "program": "dft", "known_error": "In our tests against measurements, in r²SCAN, electronic permittivities of main-group and closed-shell compounds were typically 4% too high (65 crystals), and static ones under 20 were 4% off (85, mostly measured at room temperature)."}, "notes": ["The indices and the reflectance, at normal incidence, hold well below the gap and above the vibrations, and the polarisability is by Clausius and Mossotti's relation. A single permittivity is a mean over directions, and the single index and the reflectance follow from the mean electronic permittivity. The principal indices are listed lowest first, and the birefringence is their spread.", "Tensors have x along a and y in the plane of a and b, and a Born tensor is that of the atom at its site's listed position, with a row for each direction of the field. An element's sites are numbered in the structure's order.", "The listed frequencies are harmonic, at Γ and transverse, with each degenerate set given once. Stability away from Γ wasn't calculated.", "The remaining notes are on the crystal's structure and ground state.", "The gap in r²SCAN is typically 20 to 30% too narrow, by our tests."], "structure": {"cell": {"a": 7.521, "c": 6.487}, "sites": [["Ba", "1a", 0, 0, 0], ["Ba", "2d", "1/3", "2/3", 0.102], ["Si", "6g", 0.1713, 0.4068, 0.6103], ["O", "6g", 0.0154, 0.3178, 0.4101], ["O", "6g", 0.0615, 0.3607, 0.8284], ["N", "2d", "1/3", "2/3", 0.5648]], "relaxed_in": "r²SCAN", "starting_structure": "a calculated one from the Materials Project"}, "values": {"static_permittivity": 9.81, "electronic_permittivity": 2.97, "ionic_permittivity": 6.84, "refractive_index": 1.72, "principal_refractive_indices": [1.722, 1.722, 1.722], "birefringence": 0.001, "reflectance_below_the_gap": 0.07, "electronic_polarisability_Å3_per_formula_unit": 30.0, "static_permittivity_tensor": [[10.9, 0, 0], [0, 10.9, 0], [0, 0, 7.66]], "electronic_permittivity_tensor": [[2.96, 0, 0], [0, 2.96, 0], [0, 0, 2.97]], "born_charges_e": [{"site": "Ba1", "mean": 2.74, "tensor": [[2.91, 0.1, 0], [-0.1, 2.91, 0], [0, 0, 2.4]]}, {"site": "Ba2", "mean": 2.66, "tensor": [[2.56, -0.03, 0], [0.03, 2.56, 0], [0, 0, 2.87]]}, {"site": "Si", "mean": 3.14, "tensor": [[3.29, 0.05, 0.15], [0.09, 3.17, 0.08], [-0.24, 0.05, 2.97]]}, {"site": "O1", "mean": -1.88, "tensor": [[-2.25, -0.67, -0.56], [-0.65, -1.74, -0.37], [-0.4, -0.35, -1.66]]}, {"site": "O2", "mean": -1.86, "tensor": [[-1.67, -0.09, 0.14], [-0.12, -1.82, 0.17], [0.21, 0.2, -2.09]]}, {"site": "N", "mean": -2.23, "tensor": [[-2.5, 0.03, 0], [-0.03, -2.5, 0], [0, 0, -1.71]]}], "infrared_active_frequencies_cm-1": [71, 86, 106, 144, 171, 200, 223, 279, 297, 358, 378, 442, 481, 514, 614, 666, 751, 905, 1002, 1003, 1017, 1057], "permittivity_that_each_adds": [0.11, 3.2, 0.31, 1.1, 0.0, 0.08, 0.01, 0.21, 0.05, 0.25, 0.42, 0.0, 0.29, 0.03, 0.0, 0.0, 0.06, 0.44, 0.05, 0.14, 0.02, 0.06], "other_optical_frequencies_cm-1": [90, 99, 149, 176, 177, 218, 246, 278, 319, 335, 409, 429, 471, 504, 568, 715, 742, 932, 950, 985, 1039, 1054], "highest_polar_longitudinal_frequency_cm-1": 1129}, "ground_state": {"method": "r²SCAN", "program": "dft", "energy_above_hull_meV_per_atom": 0, "magnetic_order": "none"}, "notes_on_the_results": {"notes": ["Of the 6.84 that the ions add to the mean permittivity, 3.20 comes from the vibration at 86 cm⁻¹ (kinetic energy 54% Ba, 22% O and 21% Si) and 1.10 from that at 144 cm⁻¹ (51% Ba, 28% O and 17% Si). The lowest vibration that adds 0.1 or more is at 71 cm⁻¹ (94% Ba), and adds 0.11. The polar vibrations' mean frequency, weighted by what each adds and taken over inverse squares, is 112 cm⁻¹.", "The lowest optical vibration's kinetic energy is 94% Ba, and the highest one's 77% O and 23% Si.", "The structure's symmetry forbids piezoelectricity."]}, "run_times": {"this_property": ["r²SCAN DFPT Γ-point phonons, permittivity and Born charges with their ground state (23 atoms, 36 k-points): 6.2 min on 16 vCPUs (Intel Xeon)."]}}